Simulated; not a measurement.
{"formula": "Gd2Fe2I", "space_group": "P6_3/mmc", "property": "magnetic ground state among collinear orders", "method": {"name": "r²SCAN", "program": "dft", "known_error": "On metals of V to Ni other than oxides and halides in our tests, it told rightly whether a magnet has a net moment or is an antiferromagnet in 82 of 96, made strong magnets' net moments 14% too large on average, and gave moments to 13 of 22 that have no magnetic order. Its competing phases and elements may have used one too. Put on one zero, their energies agreed within 0.13 meV per atom in nine of ten, but about one magnetic run in fifty ended in another state."}, "notes": ["The moments are spins alone, and a site's is that within a sphere whose radius is about 0.4 of its atom's shortest bond.", "The values with spin–orbit coupling rest on a further run, with no atom moved and the spins started along c. All the others leave it out.", "The polarisation is averaged over about 0.1 eV.", "Moments that are too large can reverse the polarisation's sign, as they do in iron.", "In our tests r²SCAN made most magnetic metals' net moments too large, a few by over half. A weak moment can be several times too large, and even a large one may not be real.", "r²SCAN puts the magnetic metals Cr, Fe and Co too low in energy beside many of their compounds, so this crystal's energy above the hull may be too high."], "caution": "Some of these results are doubtful; see the notes after them.", "values": {"magnetic_order": "ferrimagnetic", "kind_of_order_is_decided_in_this_method": false, "net_moment_μB_per_formula_unit": 11.5, "magnetisation_T": 1.08, "site_moments_μB": {"Gd": 7.37, "Fe": -2.43}, "spin_polarisation_at_fermi_level_percent": 49, "with_spin_orbit": {"sizes_of_spin_moments_μB": {"Gd": 7.34, "Fe": 2.34}, "net_spin_moment_μB_per_formula_unit": 11.62}, "without_it_on_the_same_k_points": {"sizes_of_spin_moments_μB": {"Gd": 7.37, "Fe": 2.34}, "net_spin_moment_μB_per_formula_unit": 11.68}, "list_of_orders": [{"order": "the ground state's order (spins opposed in none of the Fe–Fe pairs at 2.36 Å, none of the Gd–Gd pairs at 3.63 Å, none at 4.96 Å and all of the Fe–Gd pairs at 2.92 Å)", "energy_meV_per_magnetic_atom": -175}, {"order": "spins opposed in none of the Fe–Fe pairs at 2.36 Å, none of the Gd–Gd pairs at 3.63 Å, all at 4.96 Å and all of the Fe–Gd pairs at 2.92 Å", "energy_meV_per_magnetic_atom": -174}, {"order": "spins opposed in none of the Fe–Fe pairs at 2.36 Å, all of the Gd–Gd pairs at 3.63 Å, none at 4.96 Å and half of the Fe–Gd pairs at 2.92 Å", "energy_meV_per_magnetic_atom": -80}, {"order": "parallel spins", "energy_meV_per_magnetic_atom": 0}]}, "structure": {"cell": {"a": 4.081, "c": 17.17}, "sites": [["Gd", "4e", 0, 0, 0.1057], ["Fe", "4f", "1/3", "2/3", 0.5049], ["I", "2c", "1/3", "2/3", 0.25]], "relaxed_in": "r²SCAN", "starting_structure": "a calculated one from the Materials Project"}, "ground_state": {"method": "r²SCAN", "program": "dft", "energy_above_hull_meV_per_atom": 13}, "notes_on_the_results": {"notes": ["By their coarse meshes of k-points, the list's energies can be several meV off.", "The magnetic order is undecided, since the lowest states are too close to rank with confidence. One of them has opposed spins and no net moment, and the values are for another. Spins are parallel out to 2.36 Å, and opposed in all of the Fe–Gd pairs at 2.92 Å and in all at 3.03 Å.", "This is the lowest state found from 59 collinear starts. The list's distances and energies, per Gd or Fe atom, are from rougher runs with fewer k-points, on one structure close to the final one. With the two compared states relaxed and with the full k-points, this state lies 142 meV per Gd or Fe atom below parallel spins. The list leaves out further states, from −80 up."]}}